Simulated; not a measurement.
{"formula": "Sr2InPbP", "space_group": "P2_1/m", "property": "relaxed structure and formation energy", "method": {"name": "r²SCAN+rVV10", "program": "our DFT code"}, "notes": ["DFT took every step of the relaxation. No distortion of lower symmetry was looked for, except any that an order of spins or orbitals brings, so the crystal may be unstable against one.", "The hull is built from a list of measured and predicted phases of these elements, in the same method. Most of those were relaxed by a learned potential and then loosely by DFT, which in a few left the potential's cell as it was.", "Without spin–orbit coupling, which lowers free atoms of Tl, Pb, Bi and Po, the cohesive energy is too high.", "A label such as Sr1 counts that element's sites, in the structure's order.", "Our list of phases has no other structure of this formula, so none was compared."], "caution": "Some of these results are doubtful; see the notes after them.", "values": {"formation_energy_eV_per_atom": -0.829, "energy_above_hull_meV_per_atom": 52, "cohesive_energy_eV_per_atom": 3.47, "band_gap_eV": 0.0, "states_at_fermi_level_per_eV_per_atom": 0.03, "unenhanced_sommerfeld_coefficient_mJ_per_K2_per_mol_of_atoms": 0.08, "density_g_per_cm3": 5.39, "volume_Å3_per_atom": 32.57, "magnetic_order": "none", "formation_energy_with_spin_orbit_eV_per_atom": -0.84, "band_gap_with_spin_orbit_eV": 0.0, "states_at_fermi_level_with_spin_orbit_per_eV_per_atom": 0.05, "dimensions_of_bonding": 3, "is_polar": false, "nearest_neighbours_Å": {"In–P": 2.48, "In–Pb": 2.85, "Sr–P": 2.96}, "neighbours": {"Sr1": "2 P at 3.04 Å (99° apart), 1 In at 3.52 Å and 3 Pb (1 at 3.54 and 2 at 3.60 Å)", "Sr2": "3 P (1 at 2.96 and 2 at 3.09 Å) and 2 Pb at 3.65 Å [SrP₃, with angles of 88 and 96°; 1 more Pb at 4.12 Å]", "In": "1 P at 2.48 Å and 2 Pb at 2.85 Å", "Pb": "2 In at 2.85 Å (108° apart) and 5 Sr (1 at 3.54, 2 at 3.60 and 2 at 3.65 Å) [1 more Sr at 4.12 Å]", "P": "1 In at 2.48 Å and 5 Sr (1 at 2.96, 2 at 3.04 and 2 at 3.09 Å) [PInSr₅ octahedron, angles 81 to 100°]"}, "shortest_distances_of_other_pairs_Å": {"Sr–Sr": 3.99}, "lowest_mixture_of_other_formulas": [{"formula": "Sr11InP9", "space_group": "Iba2", "share_of_atoms": 0.467, "formation_energy_eV_per_atom": -1.266, "structure_is_by_analogy": true}, {"formula": "SrIn2", "space_group": "P6_3/mmc", "share_of_atoms": 0.267, "formation_energy_eV_per_atom": -0.626, "structure_is_from": "the Materials Project"}, {"formula": "SrPb3", "space_group": "R3m", "share_of_atoms": 0.267, "formation_energy_eV_per_atom": -0.461, "structure_is_by_analogy": true}], "energy_above_that_mixture_meV_per_atom": 52}, "structure": {"cell": {"a": 7.858, "b": 4.608, "c": 9.348, "beta": 105.78}, "sites": [["Sr", "2e", 0.1694, 0.25, 0.3891], ["Sr", "2e", 0.2278, 0.25, 0.9781], ["In", "2e", 0.518, 0.25, 0.7191], ["Pb", "2e", 0.7024, 0.25, 0.3039], ["P", "2e", 0.8442, 0.25, 0.8257]], "relaxed_in": "r²SCAN+rVV10", "before_relaxation": {"source": "a calculated one from the Alexandria database", "space_group": "P2_1/m", "cell": {"a": 7.94, "b": 4.637, "c": 9.506, "beta": 105.98}, "sites": [["Sr", "2e", 0.1745, 0.25, 0.3874], ["Sr", "2e", 0.225, 0.25, 0.9794], ["In", "2e", 0.5158, 0.25, 0.7228], ["Pb", "2e", 0.7093, 0.25, 0.3041], ["P", "2e", 0.8434, 0.25, 0.8259]]}}, "notes_on_the_results": {"notes": ["The values with spin–orbit coupling rest on a further run, with no atom moved. All the others leave it out. In our tests on six compounds, our DFT code and VASP differed by 0.01 eV per atom on average in the coupling's effect on the formation energy. The coupling's change in the states at the Fermi level is only rough, above all near a band's edge, since its tetrahedra aren't corrected for the bands' curvature. The states vary steeply with energy near the Fermi level, so their average can be far from the density at that level itself.", "The states at the Fermi level are averaged over about 0.1 eV. Its bands overlap so little that this average may be what gives it most of them, so they and the Sommerfeld coefficient are only rough.", "Through its 2 P, Sr1 shares an edge with 1 Sr, and corners with 6 Sr (Sr–P–Sr 99 to 168°). Through its 3 P, Sr2 shares edges with 3 Sr, and corners with 6 Sr (Sr–P–Sr 96 to 168°). That count leaves out In and Pb.", "The formation energy is relative to fcc Sr (ferromagnetic in r²SCAN+rVV10, unlike the real metal; the moments lower that metal by about 8 meV per Sr atom), fcc In, fcc Pb and black P (measured enthalpies usually start from red P or else from white P, which lies higher).", "No moments survive from a start with parallel spins.", "It has no gap, as the valence and conduction bands overlap, by at least 0.07 eV.", "With spin–orbit coupling it has no gap, as the valence and conduction bands overlap by at least 0.09 eV. Without it there is none, as they overlap by at least 0.07 eV. The two overlaps come from different k-points, so a change in them needn't all be the coupling's.", "Its bands, in r²SCAN+rVV10, touch or overlap only slightly, and that functional can close a real gap."], "on_the_method": {"known_error": "On compounds with a large volume per atom in our tests, it missed measured formation enthalpies by 0.06 eV per atom and volumes by 1.7% on average. Its competing phases and elements may have used any of our builds. Put on one zero, their energies agreed within 0.13 meV per atom in nine of ten, but about one magnetic run in fifty ended in another state."}}, "run_times": {"relaxation_and_ground_state": ["The learned potential PET-MAD, first guess at the structure, which DFT may not use (10 atoms): 14 s on 4 vCPUs (AMD EPYC).", "Our DFT code, r²SCAN+rVV10 single point, 5 runs (10 atoms): from 11 s (36 k-points, light settings) to 21 s (32 k-points, spin-polarised) on 4 vCPUs (Intel Xeon), summing to 90 s.", "Our DFT code, r²SCAN+rVV10 single point, 4 runs (10 atoms): from 6 s (140 k-points) to 17 s (280 k-points) on 16 vCPUs, summing to 44 s.", "Our DFT code, r²SCAN+rVV10 relaxation, 3 runs (10 atoms, 6 steps): from 7 s (48 k-points) to 21 s (120 k-points) on 16 vCPUs, summing to 45 s.", "Our DFT code, r²SCAN+rVV10 single point with band energies, 3 runs (10 atoms, 140 k-points): from 4 s (bands at 17 k-points) to 29 s (bands at 22 k-points) on 16 vCPUs, summing to 54 s.", "Our DFT code, r²SCAN+rVV10 single point with density of states (10 atoms, 72 k-points, 576-point k-mesh for the density of states): 22 s on 16 vCPUs (Intel Xeon).", "Our DFT code, r²SCAN+rVV10+SOC single point with density of states (10 atoms, 72 k-points, 576-point k-mesh for the density of states): 89 s on 16 vCPUs (Intel Xeon).", "Our DFT code, r²SCAN+rVV10+SOC single point with band energies (10 atoms, 72 k-points, bands at 14 k-points): 19 s on 16 vCPUs (Intel Xeon).", "Together these used 80 vCPU-minutes."]}}